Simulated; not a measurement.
{"material": "amorphous Si₆₃Ca₃₇ oxide", "family": "silicate glasses and oxynitrides", "design": {"base": "Si", "second": "Ca", "second_percent": 37, "third": null, "third_percent": 0, "fourth": null, "fourth_percent": 0, "nitrogen": 0}, "nominal_atomic_percent": {"Ca": 14.07, "O": 61.98, "Si": 23.95}, "method": "One cell of this glass, which learned potentials quenched from the melt and DFT then relaxed. One cell's values scatter about the glass's. Springs kept the hot anions from pairing. So fast a quench leaves more disorder than a real glass has, and the composition may really crystallise or unmix. VASP then calculated the cells in r²SCAN+rVV10 at one k-point, without spin. A learned potential proposes how the ions follow a strain or a field, and directions in which it slides are pinned. That can leave one cell's modulus a fifth too high. The moduli are Voigt's averages, an upper bound. Neighbours are counted within 1.32 times the cation's usual distance to its three nearest anions, and their means are over the cations. The mean bond length averages each kind of bond's median. The formation energy is from the elements' crystals and molecules, with no correction. The electrons' responses are plain r²SCAN's. The spectrum is of independent electrons on a finer mesh, with the empty bands raised by HSE06's shift. Tauc's line is fitted where α is 30,000 to 200,000 per cm, and no gap is given where it ends well below the cells' lowest transitions. The index is at 633 nm, from ε∞ in a finite field, with that spectrum's dispersion.", "check_against_measurements": {"summary": "Against measurements on dense films and bulk glasses of oxides and oxynitrides, this method's mean error, and its root-mean-square error in a change, were: density 1% low and 5% (45 cases); Young's modulus 18% low and 21% (29 cases); index 1% high and 3% (34 cases); dielectric constant κ 3% low and 37% (76 cases); Tauc gap 13% low and 23% (31 cases, and 1 with no value). Over amorphous materials of all sorts, they were 1% high and 2% for 50 bond lengths, and 1% high and 13% for 53 coordination numbers. No formation energy or thermal conductivity was compared.", "properties": {"density": {"bar": "met", "least_change_taken_as_resolved": "12%"}, "Young's modulus": {"bar": "missed, with an error in a change of 21% (23% among films), against a bar of 11% and 64% for predicting no change", "least_change_taken_as_resolved": "26%"}, "refractive index": {"bar": "missed, with an error in a change of 4.1% among films, against a bar of 3.5% and 19% for predicting no change", "least_change_taken_as_resolved": "7%"}, "dielectric constant κ": {"bar": "missed, with an error in a change of 37% (45% among films), against a bar of 15% and 90% for predicting no change", "least_change_taken_as_resolved": "57%"}, "Tauc gap": {"bar": "missed, with an error in a change of 23%, against a bar of 9% and 39% for predicting no change", "least_change_taken_as_resolved": "26%"}, "mean bond length": {"bar": "missed, with an error in a change of 2.7% among films, against a bar of 2% and 22% for predicting no change", "least_change_taken_as_resolved": "4%"}, "mean coordination number": {"bar": "missed, with an error in a change of 13% (15% among films), against a bar of 10% and 69% for predicting no change", "least_change_taken_as_resolved": "17%"}}}, "atoms_in_the_cell": {"Ca": 14, "O": 62, "Si": 24}, "density_g_per_cm3": 2.652, "youngs_modulus_gpa": 64.04, "mean_coordination": 4.868, "mean_bond_length_angstrom": 2.003, "formation_energy_ev_per_atom": -3.142, "bulk_modulus_gpa": 48.993, "shear_modulus_gpa": 24.974, "failures": [], "structure_from_the_learned_potential": {"cubic_cell_side_angstrom": 11.2, "positions_angstrom": {"Ca": [[1.893, 7.252, 10.257], [3.524, 7.143, 2.014], [0.251, 9.384, 1.219], [10.009, 4.031, 4.842], [8.484, 9.163, 10.497], [8.791, 0.681, 7.778], [6.388, 6.262, 10.111], [0.504, 9.868, 8.382], [1.5, 3.091, 1.542], [1.096, 1.554, 4.754], [2.398, 4.692, 7.322], [6.149, 3.749, 6.552], [4.892, 6.878, 4.798], [6.572, 1.796, 3.74]], "O": [[5.031, 4.522, 10.919], [5.415, 3.592, 4.469], [2.654, 10.055, 1.66], [9.169, 4.249, 8.383], [6.047, 10.708, 4.936], [4.303, 10.191, 10.66], [5.023, 8.65, 3.416], [2.183, 8.237, 8.224], [7.097, 8.28, 6.797], [2.077, 8.359, 5.651], [5.162, 5.689, 2.82], [4.592, 0.09, 2.949], [4.085, 7.627, 11.044], [9.989, 3.169, 10.594], [5.464, 3.13, 1.942], [0.14, 9.206, 3.996], [1.893, 1.909, 6.995], [3.152, 3.884, 3.131], [2.6, 5.318, 0.713], [6.942, 10.51, 2.571], [10.258, 5.998, 1.183], [10.409, 6.799, 3.692], [2.642, 0.831, 0.055], [0.459, 3.468, 8.474], [9.132, 9.482, 8.132], [2.244, 1.347, 2.719], [2.818, 3.158, 10.541], [1.144, 7.466, 1.832], [11.018, 0.844, 8.494], [10.713, 8.043, 10.643], [6.854, 1.549, 6.327], [7.356, 3.263, 11.195], [3.536, 1.116, 8.856], [1.591, 9.698, 10.545], [3.041, 5.494, 9.317], [9.197, 0.317, 3.379], [8.344, 1.118, 9.879], [4.242, 0.804, 6.35], [2.38, 10.524, 4.224], [8.747, 8.896, 3.532], [10.592, 2.257, 6.294], [6.507, 8.694, 0.124], [8.26, 4.864, 6.025], [10.969, 2.349, 3.045], [9.285, 9.96, 1.216], [4.117, 3.25, 7.394], [0.695, 10.604, 6.193], [9.012, 6.803, 7.799], [5.583, 8.399, 9.015], [8.469, 6.702, 10.561], [3.579, 6.424, 6.656], [5.108, 1.899, 10.848], [9.041, 1.685, 1.227], [8.482, 2.834, 3.586], [2.794, 6.305, 4.028], [6.158, 10.569, 7.584], [1.439, 4.146, 5.211], [0.786, 4.964, 2.871], [4.46, 8.774, 6.655], [9.667, 8.269, 5.839], [6.781, 5.324, 8.13], [10.931, 5.555, 9.913]], "Si": [[5.789, 3.197, 0.342], [8.551, 10.223, 2.599], [5.804, 8.973, 7.529], [10.431, 4.114, 9.356], [5.806, 0.338, 6.316], [5.112, 8.777, 10.603], [4.801, 4.171, 3.1], [3.587, 1.747, 10.328], [5.622, 10.1, 3.452], [3.361, 4.728, 10.654], [10.026, 8.271, 4.28], [2.972, 11.167, 2.859], [3.022, 7.899, 6.911], [8.659, 2.235, 10.952], [8.724, 8.258, 7.161], [3.484, 1.802, 7.387], [0.117, 6.368, 2.352], [9.471, 1.851, 2.79], [2.813, 10.416, 0.046], [2.091, 4.899, 3.949], [0.328, 2.042, 7.586], [8.28, 5.358, 7.551], [10.017, 6.598, 10.868], [1.313, 9.65, 5.094]]}}, "structure_relaxed_by_dft": {"cubic_cell_side_angstrom": 11.173, "positions_angstrom": {"Ca": [[1.875, 7.231, 10.22], [3.492, 7.128, 2.007], [0.258, 9.366, 1.207], [9.97, 4.022, 4.844], [8.467, 9.146, 10.467], [8.781, 0.704, 7.738], [6.363, 6.247, 10.128], [0.494, 9.84, 8.379], [1.475, 3.083, 1.504], [1.076, 1.553, 4.732], [2.398, 4.686, 7.304], [6.128, 3.755, 6.559], [4.887, 6.846, 4.765], [6.546, 1.799, 3.748]], "O": [[5.007, 4.513, 10.904], [5.398, 3.608, 4.468], [2.652, 10.028, 1.663], [9.154, 4.234, 8.385], [6.049, 10.653, 4.922], [4.313, 10.176, 10.648], [4.987, 8.629, 3.392], [2.164, 8.2, 8.19], [7.088, 8.253, 6.783], [2.077, 8.333, 5.616], [5.136, 5.68, 2.779], [4.582, 0.109, 2.951], [4.07, 7.611, 11.019], [9.992, 3.159, 10.594], [5.459, 3.116, 1.941], [0.142, 9.195, 3.974], [1.886, 1.894, 6.963], [3.14, 3.861, 3.119], [2.569, 5.288, 0.708], [6.921, 10.488, 2.544], [10.218, 5.985, 1.183], [10.388, 6.778, 3.693], [2.63, 0.83, 0.052], [0.475, 3.461, 8.455], [9.11, 9.472, 8.117], [2.22, 1.35, 2.697], [2.815, 3.148, 10.479], [1.137, 7.448, 1.828], [11.007, 0.84, 8.505], [10.69, 8.032, 10.619], [6.835, 1.554, 6.287], [7.344, 3.279, 11.151], [3.525, 1.079, 8.82], [1.603, 9.663, 10.514], [3.041, 5.496, 9.283], [9.166, 0.32, 3.384], [8.328, 1.132, 9.838], [4.23, 0.788, 6.31], [2.374, 10.518, 4.226], [8.722, 8.873, 3.515], [10.544, 2.237, 6.296], [6.505, 8.658, 0.148], [8.237, 4.857, 6.031], [10.933, 2.349, 3.033], [9.275, 9.953, 1.204], [4.107, 3.23, 7.388], [0.685, 10.576, 6.192], [9.016, 6.787, 7.791], [5.586, 8.384, 9.005], [8.449, 6.688, 10.515], [3.59, 6.402, 6.621], [5.102, 1.892, 10.808], [8.982, 1.681, 1.234], [8.449, 2.841, 3.593], [2.786, 6.277, 4.02], [6.151, 10.55, 7.571], [1.424, 4.123, 5.203], [0.78, 4.941, 2.858], [4.447, 8.763, 6.649], [9.655, 8.251, 5.829], [6.766, 5.316, 8.145], [10.925, 5.547, 9.897]], "Si": [[5.78, 3.188, 0.338], [8.53, 10.203, 2.585], [5.797, 8.952, 7.515], [10.426, 4.101, 9.348], [5.798, 0.329, 6.29], [5.114, 8.754, 10.592], [4.786, 4.162, 3.086], [3.581, 1.732, 10.287], [5.608, 10.074, 3.433], [3.347, 4.717, 10.619], [10.002, 8.255, 4.268], [2.963, 11.149, 2.856], [3.019, 7.874, 6.881], [8.642, 2.239, 10.924], [8.713, 8.239, 7.15], [3.473, 1.779, 7.358], [0.109, 6.344, 2.348], [9.431, 1.855, 2.789], [2.816, 10.389, 0.049], [2.079, 4.872, 3.936], [0.333, 2.029, 7.576], [8.264, 5.347, 7.56], [9.993, 6.586, 10.839], [1.308, 9.632, 5.084]]}}, "run_times": ["melt and quench on the learned potential PET-MAD-S 1.6, 6 runs (100 atoms): 3,777 to 4,693 s each on 4 vCPUs (Intel Xeon).", "r²SCAN+rVV10 relaxation in VASP, 6 runs (100 atoms): 289 to 937 s each on 16 vCPUs (AMD EPYC, Intel Xeon).", "r²SCAN response to a field in VASP, 4 runs (100 atoms): 922 to 1,825 s each on 16 vCPUs (AMD EPYC, Intel Xeon).", "r²SCAN+rVV10 force constants in VASP, 4 runs (100 atoms): 469 to 948 s each on 16 vCPUs (AMD EPYC, Intel Xeon).", "r²SCAN+rVV10 elastic constants in VASP, 6 runs (100 atoms): 632 to 1,237 s each on 16 vCPUs (AMD EPYC, Intel Xeon).", "HSE06 levels in VASP, 4 runs (100 atoms): 163 to 268 s each on 16 vCPUs (AMD EPYC, Intel Xeon).", "r²SCAN optical spectrum in VASP, 4 runs (100 atoms): 500 to 573 s each on 16 vCPUs (Intel Xeon)."]}